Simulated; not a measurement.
{"formula": "BiInSe2", "space_group": "R3m", "property": "surface energy and band edges", "of": {"face": "(0 1 -1 11)", "terminations": ["half a plane of Se, with In at 0.86 Å beneath it as cut", "half a plane of Se, with Bi at 0.78 Å beneath it as cut"]}, "method": {"name": "r²SCAN+rVV10 on a slab", "program": "dft"}, "notes": ["The cut leaves half of one plane on each side, and a face that ends in a whole plane can have very different values.", "The cut breaks 14.1 In–Se (3.03 to 3.47 Å) and 3.1 Bi–Se (2.89 to 3.03 Å) bonds per nm², for the two new faces together.", "The slab's two sides differ, so its energy and stress are their means, and any pair of numbers is in the order of the terminations.", "The slab is bare and stoichiometric. A learned potential (PET-OMat) chose its cut.", "The values leave out spin–orbit coupling.", "The remaining notes are on the crystal's structure and ground state.", "The ground state's two gaps alone don't show whether spin–orbit coupling has inverted the bands.", "Without spin–orbit coupling, the gap in r²SCAN+rVV10 of a compound of Pb, Bi or Po can be far wider than the real one, as it is in PbTe and Bi₂Te₃.", "With spin–orbit coupling a gap in r²SCAN+rVV10 is usually too narrow, unless the bands are inverted, so it needn't be nearer the real one than the gap without."], "caution": "Some of these results are doubtful; see the notes after them.", "values": {"mean_surface_energy_J_per_m2": null, "ionisation_energy_eV": null, "electron_affinity_eV": null}, "structure": {"cell": {"a": 4.157, "c": 23.44}, "sites": [["Bi", "3a", 0, 0, 0], ["In", "3a", 0, 0, 0.1759], ["Se", "3a", 0, 0, 0.4023], ["Se", "3a", 0, 0, 0.5879]], "relaxed_in": "r²SCAN+rVV10", "starting_structure": "a calculated one from the Alexandria database", "slab": {"atoms": 40, "thickness_A": 18.3, "surface_cell": {"a": 4.16, "b": 15.48, "gamma": 82.3}}}, "ground_state": {"method": "r²SCAN+rVV10", "program": "dft", "energy_above_hull_meV_per_atom": 115, "magnetic_order": "none"}, "notes_on_the_results": {"notes": ["As cut, the slab seems to have an electric field inside, from a polar cut or from charge that passes between its sides, and it wasn't relaxed. Another termination of this face needn't have one. Such a field tilts a slab's levels, and makes its energy depend on its thickness. So its figures are unreliable, and none is given as a value.", "The remaining notes are on the crystal's structure and ground state.", "Another structure of this formula, one built by analogy with a form of TlBiSe₂, in space group R-3m, lies 26 meV per atom below the crystal."], "on_the_method": {"known_error": "None applies, since it gives no value."}}, "run_times": {"this_property": ["The learned potential PET-OMat, first guess at the structure, which DFT may not use (4 atoms): 7 s on 4 vCPUs (AMD EPYC).", "The learned potential PET-OMat, screening and relaxations of candidate slabs, 5 runs (at most 128 atoms): from 32 s (1 face) to 1.8 min (13 faces) on 16 vCPUs, summing to 4.7 min.", "r²SCAN+rVV10 single point, 26 runs: from 26 s (12 atoms, 169 k-points, cell with vacuum) to 8.1 min (64 atoms, 39 k-points, cell with vacuum) on 16 vCPUs, summing to 54 min.", "r²SCAN+rVV10 single point, 14 runs: from 6 s (4 atoms, 245 k-points) to 2.3 min (4 atoms, 1,729 k-points) on 4 vCPUs, summing to 7.8 min.", "r²SCAN+rVV10 relaxation in a fixed cell, 2 runs (12 k-points, cell with vacuum, 6 steps): 66 s (40 atoms) and 85 s (56 atoms) on 16 vCPUs (AMD EPYC).", "r²SCAN+rVV10 single point with band energies (56 atoms, 14 k-points, bands at 21 k-points, cell with vacuum): 5.6 min on 16 vCPUs (Intel Xeon).", "r²SCAN+rVV10 single point with band energies (4 atoms, 196 k-points, bands at 1 k-point): 4 s on 4 vCPUs (AMD EPYC).", "HSE06 single point with band energies (4 atoms, 196 k-points, bands at 7 k-points): 24 s on 16 vCPUs (AMD EPYC).", "HSE06 single point (40 atoms, 4 k-points, cell with vacuum): 4.5 min on 16 vCPUs (Intel Xeon).", "Together these used 20 vCPU-hours.", "These runs were for 10 cuts of its faces together."]}}